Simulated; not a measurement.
{"formula": "Ru(CO)3(BF4)2·3H2O", "space_group": "R-3", "property": "orbital make-up of the electronic states", "method": {"name": "r²SCAN+rVV10, with Löwdin's projections of the states", "program": "our DFT code", "known_error": "In our tests on 61 crystals, our DFT code and VASP agreed within 0.05 eV on a centre and 1 point on a share nine times in ten, but another choice of orbitals often changes a share by 10 to 60% of itself, and typically moves a centre by 0.1 eV, or by 0.3 for an early metal's d and 0.7 for a metal's p."}, "notes": ["Our DFT code projects the states on free atoms' orbitals, made orthogonal by Löwdin's method, and our own script averages over energy, so counts and shares are approximate.", "A shell's centre is the mean energy of the middle 80% of its filled states, over all its element's atoms, and its marks are the means around their 10% and 90% points. Its count includes its share of the bonds, so a formally empty shell has one too.", "What a shell has below the lowest energy that is counted, as in the 2s bands of N, O and F, is left out, so its count can be short.", "Energies are from the valence-band top, and states are counted down to −12 eV. A shell may have gaps between its marks, so its centre is a mean and needn't be a level. Weight in a distant band can pull a mark far out, and the centre too.", "The shares of the highest filled and the lowest empty state are means over any states that are degenerate with them. Those within 0.3 eV can differ, since a flatter band nearby can outweigh that state.", "The rest of the states lies in shells that aren't named, such as most elements' outer s, or in no orbital, as between the atoms. Most metals' empty p shells aren't projected on, so their neighbours' counts and shares take in part of that weight.", "The remaining notes are on the crystal's structure and ground state.", "In a crystal of molecules, the gap in r²SCAN+rVV10 was typically 35 to 45% narrower than by G₀W₀ in our tests."], "structure": {"cell": {"a": 7.405, "c": 34.06}, "sites": [["Ru", "6c", 0, 0, 0.0804], ["H", "18f", 0.0411, 0.4488, 0.3852], ["H", "18f", 0.0492, 0.4298, 0.6369], ["B", "6c", 0, 0, 0.2234], ["B", "6c", 0, 0, 0.3555], ["C", "18f", 0.0941, 0.57, 0.7793], ["O", "18f", 0.0486, 0.4852, 0.2015], ["O", "18f", 0.0861, 0.5685, 0.6272], ["F", "6c", 0, 0, 0.1829], ["F", "6c", 0, 0, 0.3144], ["F", "18f", 0.0308, 0.839, 0.3693], ["F", "18f", 0.0441, 0.848, 0.2378]], "relaxed_in": "r²SCAN+rVV10", "starting_structure": "a measured one from the Crystallography Open Database"}, "values": {"filled_shells": {"Ru 4d": {"electrons_per_atom": 6.7, "centre_eV": -1.71, "lower_mark_eV": -6.5, "upper_mark_eV": 0.0}, "H 1s": {"electrons_per_atom": 0.3, "centre_eV": -6.86, "lower_mark_eV": -7.6, "upper_mark_eV": -4.1}, "B 2p": {"electrons_per_atom": 0.8, "centre_eV": -5.18, "lower_mark_eV": -5.8, "upper_mark_eV": -3.9}, "C 2p": {"electrons_per_atom": 2.1, "centre_eV": -4.68, "lower_mark_eV": -6.7, "upper_mark_eV": -3.3}, "O 2p": {"electrons_per_atom": 4.6, "centre_eV": -4.36, "lower_mark_eV": -7.4, "upper_mark_eV": -1.3}, "F 2p": {"electrons_per_atom": 5.6, "centre_eV": -2.96, "lower_mark_eV": -5.9, "upper_mark_eV": -1.3}}, "shares_within_0.3_eV_of_the_valence_band_top_percent": {"Ru 4d": 66, "O 2p": 27, "C 2p": 3, "F 2p": 2, "H 1s": 1, "the rest": 1}, "shares_within_0.3_eV_of_the_conduction_band_bottom_percent": {"Ru 4d": 31, "C 2p": 27, "O 2p": 21, "H 1s": 1, "F 2p": 1, "the rest": 18}, "shares_of_the_highest_filled_state_percent": {"Ru 4d": 61, "O 2p": 33, "C 2p": 3, "F 2p": 2, "the rest": 2}, "shares_of_the_lowest_empty_state_percent": {"Ru 4d": 30, "C 2p": 27, "O 2p": 21, "H 1s": 2, "B 2p": 1, "the rest": 19}}, "ground_state": {"method": "r²SCAN+rVV10", "program": "our DFT code", "energy_above_hull_meV_per_atom": 15, "magnetic_order": "none"}, "notes_on_the_results": {"notes": ["The remaining notes are on the crystal's structure and ground state.", "Its volume ends 6% smaller than in the measured structure from which it began. The calculation leaves out thermal and zero-point expansion."]}, "run_times": {"this_property": ["Our DFT code, r²SCAN+rVV10 single point with density of states (52 atoms, 4×4×4 k-mesh, 9×9×9 k-mesh for the density of states): 67 s on 16 vCPUs (AMD EPYC)."]}}